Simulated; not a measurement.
{"formula": "Rb2GdYSe4", "space_group": "P-3m1", "property": "Mössbauer parameters", "of": {"nucleus": "155Gd"}, "method": {"name": "r²SCAN+rVV10", "program": "dft", "known_error": "In our tests its isomer shifts missed 17 measured ones by 0.02 mm/s on average, of a range of 0.7."}, "notes": ["The parameters are for atoms at rest. Velocities are for the γ ray of 86.5 keV. The coupling is eQVzz, for the ground level's tabulated quadrupole moment Q of +1270 mb (Stone, IAEA, INDC(NDS)-0833, 2021).", "The isomer shift is against a source in SmPd₃, from the density at the nucleus by a straight line that is fitted to the measured shifts of 17 sites. Thirteen of those sites are in closely related silicides, and none is in an oxide. In our tests on three metals, Vzz was 0.4 to 1.6 times the measured one.", "Spin–orbit coupling is left out, which can move the gradients at and beside Gd. In our tests it moved some heavy elements' by next to nothing, and Bi's in Bi₂Se₃ by over half.", "The gradients are those of the magnetic state, whose order, uneven filling of the orbitals or slight distortion can give a site a gradient or an asymmetry that the structure's symmetry forbids.", "The remaining notes are on the crystal's structure and ground state.", "The gap in r²SCAN+rVV10 is typically 20 to 30% too narrow, by our tests.", "r²SCAN+rVV10 can choose the wrong magnetic order, or give one to a crystal that really has none."], "values": {"sites": {"Gd": {"isomer_shift_mm_per_s": 0.52, "quadrupole_coupling_mm_per_s": 1.18, "Vzz_1e21_V_per_m2": 2.67, "asymmetry": 0.02, "Vzz_axis": "along c"}}}, "structure": {"cell": {"a": 4.215, "c": 15.823}, "sites": [["Rb", "2d", "1/3", "2/3", 0.2509], ["Gd", "1a", 0, 0, 0], ["Y", "1b", 0, 0, 0.5], ["Se", "2d", "1/3", "2/3", 0.5983], ["Se", "2d", "1/3", "2/3", 0.8999]], "relaxed_in": "r²SCAN+rVV10", "starting_structure": "a calculated one from the Open Quantum Materials Database"}, "ground_state": {"method": "r²SCAN+rVV10", "program": "dft", "energy_above_hull_meV_per_atom": 2, "magnetic_order": "antiferromagnetic"}, "notes_on_the_results": {"notes": ["No hyperfine field is given, since in our tests at Eu and Gd its contact part was 3 to 8 times the whole measured field."]}, "run_times": {"this_property": ["r²SCAN+rVV10 single point with electric field gradients (16 atoms, 144 k-points, spin-polarised): 50 s on 16 vCPUs (AMD EPYC)."]}}